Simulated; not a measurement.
{"formula": "YMgInAl", "space_group": "Pmmm", "property": "Bader charges", "method": {"name": "r²SCAN, with Bader's analysis of the density", "program": "our DFT code", "known_error": "In our tests on over 100 crystals, our DFT code's and VASP's mean charges of an element differed by 0.01 e in the median, and by about 0.3 e at most, in perchlorates, where our DFT code's match a calculation with all the electrons."}, "notes": ["A Bader charge is not an oxidation state: in a salt it's usually smaller, and in an alloy it also counts how the atoms share the space.", "Our own script averages the atoms' charges, and gives any maximum of the density on a bond between two like atoms of a non-metal or metalloid to those atoms.", "Electrons between the atoms, as in an electride, count as an atom's unless the density has a maximum there."], "values": {"mean_charges_e": {"Y": 1.33, "Mg": 1.36, "In": -1.51, "Al": -1.18}, "mean_basin_volumes_Å3": {"Y": 17.5, "Mg": 8.1, "In": 34.1, "Al": 29.7}}, "structure": {"cell": {"a": 4.414, "b": 4.461, "c": 4.542}, "sites": [["Y", "1a", 0, 0, 0], ["Mg", "1g", 0, 0.5, 0.5], ["In", "1d", 0.5, 0, 0.5], ["Al", "1f", 0.5, 0.5, 0]], "relaxed_in": "r²SCAN", "starting_structure": "a calculated one from the Alexandria database"}, "ground_state": {"method": "r²SCAN", "program": "our DFT code", "energy_above_hull_meV_per_atom": 51, "magnetic_order": "none"}, "run_times": {"this_property": ["Our DFT code, r²SCAN single point with Bader charges (4 atoms, 2,420 k-points): 23 s on 4 vCPUs (AMD EPYC)."]}}